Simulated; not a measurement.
{"formula": "MoOF2", "space_group": "I4/m", "property": "relaxed structure and formation energy", "method": {"name": "r²SCAN+U (U = 2.7 eV on Mo)", "program": "our DFT code", "known_error": "On oxides and halides with a U in our tests, it missed measured formation enthalpies by 0.03 eV per atom and volumes by 1% on average. Its competing phases and elements may have used any of our builds. Put on one zero, their energies agreed within 0.13 meV per atom in nine of ten, but about one magnetic run in fifty ended in another state."}, "notes": ["The hull is built from a list of measured and predicted phases of these elements, in the same method. Most of those were relaxed by a learned potential and then loosely by DFT, which in a few left the potential's cell as it was.", "The energies of the metals with a U, and of O₂, F₂ and Cl₂, each have a shift that is fitted to measured formation enthalpies.", "In our tests on fluorides of Cr and Co, the method favoured the metal's higher valence by about 0.2 eV per metal atom, which bears on the energy above the hull.", "A label such as Mo1 counts that element's sites, in the structure's order.", "The formation energy is relative to Mo's fitted energy, O₂'s fitted energy and F₂'s fitted energy.", "In r²SCAN+U, our DFT code puts Mo₂O₃, of which our lists have no measured sample, 0.2 eV per Mo below a mixture of Mo and MoO₂, with the metal at its fitted energy. VASP, whose U acts on other orbitals, puts it 0.1 eV above. So the energy of a reaction in which trivalent Mo changes its valence is unsure by a few tenths of an eV per Mo, which can bear on the energy above the hull. The U also works against Mo–Mo bonds, and removes the pairs of MoO₂'s measured structure.", "Its gap is called direct or indirect in the zone of the magnetic cell, which is twice as large as the crystal's primitive cell and folds its bands.", "The gap in r²SCAN+U may be too narrow, but a U on Mo or W can also open a gap in a crystal that is really a metal.", "r²SCAN+U can choose the wrong magnetic order, or give one to a crystal that really has none."], "caution": "Some of these results are doubtful; see the notes after them.", "values": {"formation_energy_eV_per_atom": -2.472, "energy_above_hull_meV_per_atom": 25, "band_gap_eV": 1.54, "gap_is_direct": false, "least_direct_gap_eV": 1.57, "density_g_per_cm3": 4.13, "volume_Å3_per_atom": 15.06, "magnetic_order": "antiferromagnetic", "kind_of_order_is_decided_in_this_method": true, "net_moment_μB_per_formula_unit": 0.0, "dimensions_of_bonding": 3, "is_polar": false, "nearest_neighbours_Å": {"Mo–O": 1.81, "Mo–F": 2.03}, "neighbours": {"Mo1": "2 O at 1.81 Å (180° apart) and 4 F at 2.03 Å [MoO₂F₄ octahedron]", "Mo2": "2 O at 2.00 Å and 4 F at 2.07 Å [MoO₂F₄ octahedron]", "O": "2 Mo at 1.81 and 2.00 Å (180° apart)", "F": "2 Mo at 2.03 and 2.07 Å (151° apart)"}, "shortest_distances_of_other_pairs_Å": {"Mo–Mo": 3.82}, "lowest_mixture_of_other_formulas": [{"formula": "MoF3", "space_group": "R-3c", "share_of_atoms": 0.643, "formation_energy_eV_per_atom": -2.795, "structure_is_from": "the Materials Project"}, {"formula": "Mo9O26", "space_group": "P2/c", "share_of_atoms": 0.312, "formation_energy_eV_per_atom": -1.916, "structure_is_from": "the Materials Project"}, {"formula": "MoO2F2", "space_group": "Cmcm", "share_of_atoms": 0.045, "formation_energy_eV_per_atom": -2.276, "structure_is_from": "Alexandria"}], "energy_above_that_mixture_meV_per_atom": 25}, "structure": {"cell": {"a": 5.618, "c": 7.635}, "sites": [["Mo", "2a", 0, 0, 0], ["Mo", "2b", 0, 0, 0.5], ["O", "4e", 0, 0, 0.2374], ["F", "8h", 0.1835, 0.3111, 0]], "relaxed_in": "r²SCAN+U (U = 2.7 eV on Mo)", "before_relaxation": {"source": "a calculated one, made by putting other elements into a structure from the Materials Project or the Crystallography Open Database and relaxing it with the learned potential PET-OMat", "space_group": "I4/mcm", "cell": {"a": 5.723, "c": 7.624}, "sites": [["Mo", "4c", 0, 0, 0], ["O", "4a", 0, 0, 0.25], ["F", "8h", 0.1876, 0.6876, 0]]}}, "notes_on_the_results": {"notes": ["A learned potential took the relaxation's first steps, and DFT finished it. No distortion of lower symmetry was looked for, except that of its chains and any that an order of spins or orbitals brings, so the crystal may be unstable against one.", "The crystal's relaxation began in space group I4/mcm with 8 atoms in the primitive cell, and didn't keep that symmetry.", "Occupations of the d shells' natural orbitals, out of 1 for each spin, with U = 2.7 eV on Mo: Mo1, majority 0.97, 0.53 × 2, 0.37, 0.24 and minority 0.35, 0.27 × 2, 0.23, 0.11; Mo2, majority 0.98, 0.91 × 2, 0.29, 0.20 and minority 0.26, 0.19, 0.11 × 2, 0.08.", "The electrons with a U may settle in several states, and this is the lowest that a search found in this cell.", "Its ground state comes from a second relaxation, in which the O atoms of its straight chains began nearer to every second metal ion. That ends lower than the starting structure does, whose symmetry keeps those ions alike.", "The crystal is very soft against one strain, or unstable, and these values are for it with its symmetry kept."]}, "run_times": {"relaxation_and_ground_state": ["Our DFT code, r²SCAN+U single point, 10 runs: from 4 s (8 atoms, 4×4×4 k-mesh, light settings) to 26 s (32 atoms, 16 k-points, spin-polarised, light settings) on 4 vCPUs, summing to 96 s.", "Our DFT code, r²SCAN+U single point, 20 runs (spin-polarised): from 5 s to 31 s (both of those: 16 atoms, 36 k-points, light settings) on 16 vCPUs (Intel Xeon), summing to 3.4 min.", "Our DFT code, r²SCAN+U search for the lowest filling of the orbitals, 3 runs (8 atoms, 3×3×3 k-mesh, spin-polarised, light settings): 5 to 38 s each on 4 vCPUs, summing to 60 s.", "Our DFT code, r²SCAN+U search for the lowest filling of the orbitals (16 atoms, 18 k-points, spin-polarised, light settings): 5 s on 16 vCPUs (Intel Xeon).", "Our DFT code, r²SCAN+U relaxation, 3 runs (8 atoms): from 7 s (144 k-points, 3 steps) to 26 s (75 k-points, 9 steps) on 4 vCPUs, summing to 46 s.", "Our DFT code, r²SCAN+U relaxation, 10 runs (spin-polarised): from 10 s (8 atoms, 7×7×7 k-mesh, 4 steps) to 53 s (16 atoms, 150 k-points, 6 steps) on 16 vCPUs, summing to 3.8 min.", "Our DFT code, r²SCAN+U single point, 9 runs (spin-polarised): from 7 s (8 atoms, 4×4×4 k-mesh, light settings) to 50 s (32 atoms, 16 k-points, light settings) on 4 vCPUs (AMD EPYC), summing to 2.6 min.", "Our DFT code, r²SCAN+U single point, 3 runs (16 atoms, spin-polarised): from 20 s (192 k-points) to 30 s (150 k-points) on 16 vCPUs (AMD EPYC), summing to 78 s.", "Our DFT code, r²SCAN+U relaxation, 5 runs (spin-polarised): from 27 s (8 atoms, 384 k-points, 4 steps) to 97 s (16 atoms, 150 k-points, 4 steps) on 16 vCPUs (AMD EPYC), summing to 4.9 min.", "Our DFT code, r²SCAN+U single point with band energies, 2 runs (16 atoms, 150 k-points, spin-polarised): 33 s (bands at 48 k-points) and 39 s (bands at 56 k-points) on 16 vCPUs (Intel Xeon).", "Together these used 4.3 vCPU-hours."]}}